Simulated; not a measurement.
{"property": "XPS core-level shifts at a defect", "host": "monoclinic ZrO₂", "formula": "ZrO2", "space_group": "P2_1/c", "defect": "Al on a site of Zr next to Ge on a site of Zr", "symbol": "Al_Zr–Ge_Zr(-3)", "charge": -3, "series": ["Core-level shifts of Al in monoclinic ZrO₂", "Core-level shifts of Ge in monoclinic ZrO₂", "Core-level shifts of the host's atoms around a guest on a site of Zr next to Ge on a site of Zr in monoclinic ZrO₂"], "method": "Every value is calculated by DFT, and not measured, in the plane-wave PAW program VASP 6.6.1. The cell has 144 sites, on a lattice from r²SCAN in our DFT code, with one mean-value k-point, a cutoff of 410 eV, a finer grid for the density than usual and the PAW files Al_GW, Ge_d_GW, O and Zr_sv. The start is the lowest state of this charge in an earlier search of many sites, shapes and spins, in r²SCAN and HSE06. Its relaxation is in the meta-GGA r²SCAN, as a closed shell. That state's bonds, charges and core levels are used to choose at most three atoms, within 5.5 Å of the defect. On that structure, r²SCAN, the screened hybrid HSE06 and the GGA PBEsol give each one's binding energy as the difference of two total energies (ΔSCF), without and with a whole core hole. Its electron leaves the cell, the valence electrons relax, and the atoms and the other core electrons are held. The hole has no spin, and there is no spin–orbit coupling. Such an energy holds a constant of the PAW file, so only its shift is given, from a reference in the same supercell. Our own code aligns each cell with the perfect one by its far atoms' core levels, and takes out the potential of a charged defect's images, as Kumagai and Oba's point charges (Phys. Rev. B 89, 195205) in the crystal's calculated static permittivity. Bader charges are from critic2, with the smooth valence density summed in the whole density's basins, so they can differ from all-electron ones. The warm-ups start from neutral atoms' density, which in a charged cell draws a harmless warning from VASP's mixer (BRMIX).", "definitions": "A positive shift is to a higher binding energy. It's that between two peaks of one sample, with one Fermi level, in the limit of few defects. A defect that moves the Fermi level also moves all the peaks together, which isn't counted. A charged defect's own potential is counted, with no screening by free carriers or by a nearby defect of the other sign. The initial-state part is from the Kohn–Sham core level in the ground state, and the screening part is the rest, which is negative where the electrons screen the hole better than at the reference. The final state is the one that an SCF with a closed shell reached, and there are no satellites, widths or intensities. Few atoms lie beside a dilute defect, so a shift doesn't show that its peak could be seen. A small v is a vacancy.", "lab_check": "This method missed its lab check, whose mark was a mean miss of 25%. On 36 shifts of a host's atom with one or two known bonds changed, r²SCAN's mean miss was 0.63 eV, or 56% of the measured shifts' mean size (59% in HSE06 and 52% in PBEsol). Of the 34 that were measured at 0.3 eV or more, it gave 33 the right sign and 1 almost no shift, but it gave the smaller shift of Si–H in silicon the wrong sign. All are lines of O, C, Si, Ge or As, so no metal's line was checked, and none was measured at a lone defect in a bulk crystal. They are of the same bond at a surface, at an interface or in a film, where its strain, screening and charge differ. Our shift was too large in 13 of the 14 where our defect was charged (mostly O–H), and too small in 15 of the 22 where it was neutral. On 6 shifts between two forms of a guest, mostly in heavily doped or implanted samples, r²SCAN's mean miss was 2.55 eV (89%), with every sign right. Most of that miss is from two shifts in SiO₂ between forms of opposite charge, which it made about 2.5 times too large.", "known_error": "In our tests in r²SCAN, a cell about twice as large moved 35 shifts at 16 charged defects by a mean 0.02 eV (1.5% of their mean size) and at most 0.08, and 12 shifts at 6 neutral ones by a mean 0.04 eV (6%) and at most 0.15, at a deep defect in silicon. A cutoff of 600 eV with harder PAW files for the light elements moved 20 shifts by a mean 0.01 eV (0.7%). Like atoms' core levels in the perfect cells differ by up to 0.04 eV, and mostly by under 0.01, so a shift of under 0.1 eV means little. Searching 61 defects again, with three times the random moves, found a lower state at 7 of their 183 stable charges (4%).", "notes": ["In our tests on a few gas molecules, the frozen core of this PAW file for Al put two Al 2p shifts a mean 0.15 eV (12%) off all-electron ΔSCF's in PySCF."], "lines": [{"line": "Al 2p", "atom": "Al1", "which": "the defect's own Al", "neighbours_in_r²SCAN": "6 O at 1.86 to 2.07 Å", "Bader_charge_in_r²SCAN_e": 2.53, "against": "the line of Al_Zr(-1) in the same crystal", "shift_eV": {"r²SCAN": -0.39, "HSE06": -0.41, "PBEsol": -0.39}, "agreement_between_methods": "The three methods agree on the sign. They span 0.02 eV, or 5% of their mean size.", "parts_in_r²SCAN_eV": {"initial_state": -0.38, "screening": -0.01}, "alignment_and_images_included_in_r²SCAN_eV": -0.36, "reference_sites_in_r²SCAN": [{"neighbours": "6 O at 1.86 to 2.14 Å", "Bader_charge_e": 2.53}]}, {"line": "Ge 2p", "atom": "Ge2", "which": "the defect's own Ge", "neighbours_in_r²SCAN": "3 O at 1.97 to 2.02 Å", "Bader_charge_in_r²SCAN_e": 1.39, "against": "the line of Ge_Zr(0) in the same crystal", "shift_eV": {"r²SCAN": -2.16, "HSE06": -2.23, "PBEsol": -1.96}, "agreement_between_methods": "The three methods agree on the sign. They span 0.27 eV, or 13% of their mean size.", "parts_in_r²SCAN_eV": {"initial_state": -2.21, "screening": 0.05}, "alignment_and_images_included_in_r²SCAN_eV": -0.51, "reference_sites_in_r²SCAN": [{"neighbours": "6 O at 1.86 to 2.18 Å", "Bader_charge_e": 2.47}]}, {"line": "O 1s", "atom": "O4", "which": "the O whose bonds the defect changes most, or one of several such, which is on or near a site of its own, 1.9 Å from the nearest part of the defect", "neighbours_in_r²SCAN": "1 Al at 1.90 Å, 1 Ge at 2.01 Å and 1 Zr at 2.09 Å", "Bader_charge_in_r²SCAN_e": -1.42, "against": "the line of O on the same kind of site in the perfect crystal", "shift_eV": {"r²SCAN": -0.75, "HSE06": -0.84, "PBEsol": -0.75}, "shift_from_the_mean_line_of_all_its_sites_eV": {"r²SCAN": -0.98, "HSE06": -1.09, "PBEsol": -0.97}, "agreement_between_methods": "The three methods agree on the sign. They span 0.09 eV, or 12% of their mean size.", "parts_in_r²SCAN_eV": {"initial_state": -0.74, "screening": -0.01}, "alignment_and_images_included_in_r²SCAN_eV": -0.62, "reference_sites_in_r²SCAN": [{"share": 0.5, "neighbours": "4 Zr at 2.15 to 2.27 Å", "Bader_charge_e": -1.36, "shift_from_the_mean_eV": 0.22}, {"is_this_atom's": true, "share": 0.5, "neighbours": "3 Zr at 2.05 to 2.16 Å", "Bader_charge_e": -1.3, "shift_from_the_mean_eV": -0.22}]}], "structure_in_r²SCAN": {"shape": "One Al lies on a 7-fold site of Zr, with 6 O at 1.86 to 2.07 Å. One Ge lies 0.48 Å from a 7-fold site of Zr, with 3 O at 1.97 to 2.02 Å. Those two atoms are 3.59 Å apart.", "largest_force_eV_per_Å": 0.03, "triplet_above_the_closed_shell_at_this_structure_and_k_point_eV": 2.54, "nearest_and_most_shifted_atoms": {"columns": "atom, x, y and z (Å from the defect's middle), Bader charge (e), and initial-state shift (eV; Al 2p, Ge 2p, O 1s and Zr 3d) from its own site in the perfect crystal, or for one of the defect's own atoms from its reference", "rows": ["Al1 1.174 1.314 -0.332 +2.53 -0.38", "Ge2 -1.174 -1.313 0.333 +1.39 -2.21", "O3 -0.402 2.301 -0.436 -1.41 -0.70", "O4 0.466 -0.178 0.603 -1.42 -0.74", "O5 0.515 0.578 -2.002 -1.39 -0.62", "O6 -0.377 -2.929 -0.460 -1.31 -0.49", "O7 -0.768 -2.101 2.143 -1.31 -0.36", "O8 1.945 2.446 1.180 -1.44 -0.69", "O9 2.769 0.182 -1.003 -1.44 -0.72", "O10 2.291 2.735 -1.340 -1.42 -0.49", "O11 -2.445 0.244 -1.288 -1.31 -0.93", "O12 -2.892 0.292 1.598 -1.31 -0.75", "O13 -3.357 -2.621 1.432 -1.33 -0.91", "O14 -2.892 -2.587 -1.488 -1.32 -0.89", "O15 2.701 -0.077 1.798 -1.30 -1.15", "Zr16 0.913 -0.905 2.509 +2.63 -0.73"]}, "references": {"Al_Zr(-1)": "One Al lies on a 7-fold site of Zr, with 6 O at 1.86 to 2.14 Å.", "Ge_Zr(0)": "One Ge lies on a 7-fold site of Zr, with 6 O at 1.86 to 2.18 Å."}, "primitive_cell_Å": ["5.1534 0.0000 -0.0098", "0.0000 5.2249 0.0000", "-0.8617 0.0000 5.2606"], "supercell_matrix": [[-1, -2, -1], [1, -2, 1], [-2, 1, 1]], "nearest_image_Å": 12.5}, "run_times": ["r²SCAN relaxation in VASP, with core levels and a triplet's single point, 3 runs (144 atoms): 943 to 1,751 s each on 16 vCPUs (AMD EPYC).", "r²SCAN relaxation of the perfect cell in VASP, with core levels (144 atoms): 244 s on 16 vCPUs (Intel Xeon).", "r²SCAN single point in VASP, and its Bader charges in critic2, 4 runs (144 atoms): 326 to 491 s each on 16 vCPUs (AMD EPYC, Intel Xeon).", "r²SCAN single points without a core hole and with each, in VASP, from a semilocal warm-up, 4 runs (144 atoms): 377 to 1,016 s each on 16 vCPUs (AMD EPYC, Intel Xeon).", "HSE06 single point without a core hole, in VASP, from a semilocal warm-up, 4 runs (144 atoms): 681 to 1,241 s each on 16 vCPUs (AMD EPYC, Intel Xeon).", "HSE06 single point with a core hole, in VASP, from a semilocal warm-up, 7 runs (144 atoms): 877 to 1,438 s each on 16 vCPUs (AMD EPYC, Intel Xeon).", "PBEsol single points without a core hole and with each, in VASP, from a semilocal warm-up, 4 runs (144 atoms): 273 to 548 s each on 16 vCPUs (AMD EPYC, Intel Xeon).", "PBEsol single point without a core hole, in VASP, from a semilocal warm-up (144 atoms): 203 s on 16 vCPUs (AMD EPYC)."]}